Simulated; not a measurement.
{"formula": "NdSI", "space_group": "R-3m", "property": "band gap", "method": {"name": "HSE06, without phonons or spin–orbit coupling, but for the values that name the coupling", "program": "our DFT code", "known_error": "In our tests on six semiconductors with 4f electrons in the core, HSE06's gap was narrower than the measured one, mostly an edge of absorption, by 0.35 eV on average and by up to 0.6."}, "notes": ["HSE06's band edges were sought on its k-mesh, at points where the ground state's bands lie at or near their edges, and where its own levels pointed to a narrower gap. So a place that symmetry doesn't fix is usually taken from those bands, and is only rough.", "Real 4f levels can lie within the gap, and absorb light below it.", "Coordinates of k are in the reciprocal axes of the conventional cell.", "The remaining notes are on the crystal's structure and ground state.", "Nd is calculated as trivalent, with its 4f electrons held in the core, so their moment and levels are left out. Its PAW file is pslibrary's, regenerated with an added f projector that was set by agreement with VASP.", "The ground state's values with spin–orbit coupling are our DFT code's without it, plus the changes that VASP finds in r²SCAN, since our DFT code can't add it with our PAW files that hold 4f electrons in the core."], "caution": "The crystal's structure or ground state is in some doubt; see the notes after the results.", "structure": {"cell": {"a": 4.624, "c": 32.799}, "sites": [["Nd", "6c", 0, 0, 0.1115], ["S", "6c", 0, 0, 0.1985], ["I", "6c", 0, 0, 0.3837]], "relaxed_in": "r²SCAN+rVV10", "starting_structure": "a guess, made by putting other elements into another crystal's structure, and relaxing or resizing it with learned potentials"}, "values": {"band_gap_eV": 3.27, "gap_type": "indirect", "valence_top_at": "Γ", "conduction_bottom_at": "near k = (0.32, 0.32, 0)", "least_direct_gap_eV": 3.59, "least_direct_gap_at": "Γ", "band_gap_with_spin_orbit_eV": 3.17, "least_direct_gap_with_spin_orbit_eV": 3.48}, "ground_state": {"method": "r²SCAN+rVV10", "program": "our DFT code", "energy_above_hull_meV_per_atom": 0, "band_gap_eV": 2.68, "band_gap_with_spin_orbit_eV": 2.57, "magnetic_order_without_4f_moments": "none"}, "notes_on_the_results": {"notes": ["The gap with spin–orbit coupling is HSE06's, less the 0.10 eV that the coupling takes from the gap in VASP's r²SCAN on this structure. That is only an estimate, and may be too wide, since VASP's band edges weren't searched for. The least direct gap with it is estimated in the same way. The coupling can't be added in our DFT code, since our PAW files with 4f electrons in the core are only scalar-relativistic.", "The remaining notes are on the crystal's structure and ground state.", "The ground state's band edges weren't searched for again with spin–orbit coupling, so its gap with that may be too wide."]}, "run_times": {"this_property": ["Our DFT code, HSE06 single point with band energies (6 atoms, 50 k-points, bands at 4 k-points): 71 s on 16 vCPUs (Intel Xeon)."]}}